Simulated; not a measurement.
{"formula": "K3NaAu2As2", "space_group": "Pm", "property": "band gap", "method": {"name": "HSE06, without phonons or spin–orbit coupling, but for the values that name the coupling", "program": "dft", "known_error": "In our tests on 150 semiconductors to which it gave 1 to 4 eV, HSE06 missed the measured gap by 0.3 eV on average, and was up to about 1 eV too narrow in ionic ones."}, "notes": ["The change that spin–orbit coupling makes to the gap is from HSE06 made self-consistent with it.", "In our tests on 16 gaps under 4 eV, HSE06 with the coupling was 0.2 eV narrower than measured on average, and it can be 1 eV narrower in an ionic crystal.", "Coordinates of k are in the reciprocal axes of the conventional cell."], "structure": {"cell": {"a": 5.97, "b": 6.033, "c": 6.237, "beta": 104.42}, "sites": [["K", "1a", 0, 0, 0], ["K", "1a", 0.3589, 0, 0.6668], ["K", "1b", 0.0684, 0.5, 0.3447], ["Na", "1b", 0.7062, 0.5, 0.6751], ["Au", "2c", 0.5348, 0.2501, 0.1837], ["As", "1a", 0.7986, 0, 0.452], ["As", "1b", 0.2924, 0.5, 0.8967]], "relaxed_in": "r²SCAN+rVV10", "starting_structure": "a calculated one from the Open Quantum Materials Database"}, "values": {"band_gap_eV": 1.31, "gap_type": "indirect", "valence_top_at": "zone-boundary point k = (0.5, 0, −0.5)", "conduction_bottom_at": "Γ", "least_direct_gap_eV": 1.47, "least_direct_gap_at": "Γ", "band_gap_with_spin_orbit_eV": 1.23, "least_direct_gap_with_spin_orbit_eV": 1.39}, "ground_state": {"method": "r²SCAN+rVV10", "program": "dft", "energy_above_hull_meV_per_atom": 18, "band_gap_eV": 1.02, "band_gap_with_spin_orbit_eV": 0.92, "magnetic_order": "none"}, "run_times": {"this_property": ["HSE06 single point with band energies, 2 runs (8 atoms): 11 s (3×3×3 k-mesh, bands at 1 k-point) and 28 s (72 k-points, bands at 4 k-points) on 16 vCPUs.", "HSE06+SOC single point with band energies (8 atoms, 3×3×3 k-mesh, bands at 1 k-point): 81 s on 16 vCPUs (Intel Xeon).", "Together these used 32 vCPU-minutes."]}}